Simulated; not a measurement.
{"formula": "C2H8ClN5O", "space_group": "P-1", "property": "relaxed structure and formation energy", "method": {"name": "r²SCAN+rVV10", "program": "dft", "known_error": "On molecular and organic crystals with hydrogen in our tests, none with a Hubbard U, it put 14 formation energies 0.1 eV per atom below their measured enthalpies, and made volumes 5% too small, on average. Its competing phases and elements may have used any of our builds. Put on one zero, their energies agreed within 0.13 meV per atom in nine of ten, but about one magnetic run in fifty ended in another state."}, "notes": ["The hull is built from a list of measured and predicted phases of these elements, in the same method. Most of those were relaxed by a learned potential and then loosely by DFT, which in a few left the potential's cell as it was.", "The formation energy leaves out zero-point energy, which matters with so much hydrogen, and in our tests those of compounds rich in N–H bonds lay 0.06 to 0.19 eV per atom below their measured enthalpies.", "The cohesive energy is relative to free atoms, and not to free molecules.", "An organic compound can lie far above the hull and still keep, since its bonds change only over high barriers.", "The groups are judged by their atoms' distances, and leave out bonds to metals.", "A label such as C1 counts that element's sites, in the structure's order.", "The formation energy is relative to graphite, H₂ molecules, O₂ molecules, N₂ molecules and Cl₂ molecules.", "Our list of phases has no other structure of this formula, so none was compared.", "In a crystal of molecules, the gap in r²SCAN+rVV10 was typically 35 to 45% narrower than by G₀W₀ in our tests."], "values": {"formation_energy_eV_per_atom": -0.336, "energy_above_hull_meV_per_atom": 189, "cohesive_energy_eV_per_atom": 4.0, "band_gap_eV": 4.7, "gap_is_direct": false, "least_direct_gap_eV": 4.79, "density_g_per_cm3": 1.63, "volume_Å3_per_atom": 9.19, "magnetic_order": "none", "covalent_groups_of_non_metals_per_formula_unit": {"C2H6N5": 1, "H2O": 1}, "dimensions_of_bonding": 0, "is_polar": false, "nearest_neighbours_Å": {"H–O": 0.98, "H–N": 1.02, "C–H": 1.08, "C–N": 1.3, "H–Cl": 2.09}, "neighbours": {"C1": "1 H at 1.08 Å and 2 N at 1.30 and 1.38 Å (N–C–N 110°)", "C2": "3 N (1 at 1.32, 1 at 1.33 and 1 at 1.36 Å)", "H1": "1 C at 1.08 Å", "H2": "1 O at 0.98 Å, facing 1 Cl at 2.09 Å (O–H···Cl 175°)", "H3": "1 N at 1.05 Å, facing 1 O at 1.62 Å (N–H···O 176°)", "H4": "1 O at 0.98 Å, facing 1 Cl at 2.25 Å (O–H···Cl 163°)", "H5": "1 N at 1.02 Å, facing 1 N at 1.97 Å (N–H···N 163°)", "H6": "1 N at 1.02 Å, facing 1 Cl at 2.15 Å (N–H···Cl 176°)", "H7": "1 N at 1.02 Å, facing 1 Cl at 2.48 Å (N–H···Cl 152°)", "H8": "1 N at 1.02 Å, facing 1 O at 2.45 Å (N–H···O 133°)", "O": "2 H at 0.98 Å (104° apart)", "N1": "1 C at 1.30 Å and 1 N at 1.38 Å (C–N–N 106°)", "N2": "1 H at 1.05 Å, 1 C at 1.33 Å and 1 N at 1.38 Å (C–N–N 111°)", "N3": "2 C at 1.36 and 1.38 Å and 1 N at 1.39 Å", "N4": "2 H at 1.02 Å (121° apart) and 1 C at 1.32 Å", "N5": "2 H at 1.02 Å (110° apart) and 1 N at 1.39 Å", "Cl": "1 H at 2.09 Å"}, "lowest_mixture_of_other_formulas": [{"formula": "NH4Cl", "space_group": "P-43m", "share_of_atoms": 0.353, "formation_energy_eV_per_atom": -0.706, "structure_is_from": "the Materials Project"}, {"formula": "NH4CH2O2N", "space_group": "Ibam", "share_of_atoms": 0.324, "formation_energy_eV_per_atom": -0.731, "structure_is_from": "the Materials Project"}, {"formula": "C3H6N6", "space_group": "P2_1/c", "share_of_atoms": 0.147, "formation_energy_eV_per_atom": -0.23}, {"formula": "N2", "space_group": "P4_2/mnm", "share_of_atoms": 0.118, "formation_energy_eV_per_atom": -0.047, "structure_is_from": "the Materials Project"}, {"formula": "C", "share_of_atoms": 0.059}], "energy_above_that_mixture_meV_per_atom": 189}, "measured": ["Measured at 120 K: a = 6.183 Å, b = 6.205 Å, c = 8.795 Å, α = 83.75°, β = 78.82° and γ = 86.52° (Naik et al., Crystal Growth & Design, 2011; COD 4501007). The relaxed volume is 5.0% smaller. In the measured cell, the relaxed fractional coordinates put every atom but H within 0.19 Å of its measured place, and every H within 0.41 Å. A measured place of H is often rough, above all where it was found with X-rays, which hardly see H and put it too near the atom that it is bonded to.", "Measured: volume 9.67 Å³/atom (120 K, diffraction)."], "structure": {"cell": {"a": 6.109, "b": 6.054, "c": 8.733, "alpha": 82.52, "beta": 78.98, "gamma": 82.27}, "sites": [["C", "2i", 0.1267, 0.2143, 0.2111], ["C", "2i", 0.4224, 0.2471, 0.0249], ["H", "2i", 0.0257, 0.1964, 0.3272], ["H", "2i", 0.0432, 0.269, 0.6407], ["H", "2i", 0.2205, 0.2691, 0.8451], ["H", "2i", 0.247, 0.4034, 0.5989], ["H", "2i", 0.2433, 0.7545, 0.982], ["H", "2i", 0.332, 0.7264, 0.167], ["H", "2i", 0.4575, 0.3286, 0.3579], ["H", "2i", 0.5177, 0.0529, 0.3451], ["O", "2i", 0.1937, 0.2712, 0.6641], ["N", "2i", 0.0519, 0.2356, 0.0799], ["N", "2i", 0.2374, 0.2561, 0.9637], ["N", "2i", 0.3554, 0.2201, 0.1831], ["N", "2i", 0.3685, 0.74, 0.047], ["N", "2i", 0.5092, 0.208, 0.2834], ["Cl", "2i", 0.2751, 0.7056, 0.419]], "relaxed_in": "r²SCAN+rVV10", "before_relaxation": {"source": "a measured one from the Crystallography Open Database", "space_group": "P-1", "cell": {"a": 6.183, "b": 6.205, "c": 8.795, "alpha": 83.75, "beta": 78.82, "gamma": 86.52}, "sites": [["C", "2i", 0.1016, 0.2134, 0.2148], ["C", "2i", 0.3974, 0.2445, 0.0317], ["H", "2i", 0.01, 0.196, 0.316], ["H", "2i", 0.037, 0.293, 0.65], ["H", "2i", 0.201, 0.271, 0.87], ["H", "2i", 0.248, 0.387, 0.611], ["H", "2i", 0.285, 0.745, 0.984], ["H", "2i", 0.354, 0.722, 0.141], ["H", "2i", 0.449, 0.31, 0.354], ["H", "2i", 0.453, 0.071, 0.35], ["O", "2i", 0.1706, 0.2801, 0.6723], ["N", "2i", 0.029, 0.2331, 0.085], ["N", "2i", 0.2176, 0.2535, 0.9696], ["N", "2i", 0.3278, 0.2199, 0.1877], ["N", "2i", 0.3937, 0.7444, 0.0397], ["N", "2i", 0.4794, 0.2012, 0.2892], ["Cl", "2i", 0.2933, 0.6961, 0.4126]]}}, "notes_on_the_results": {"notes": ["DFT reaches this structure both by itself and after a learned potential has taken the relaxation's first steps. No distortion of lower symmetry was looked for, except any that an order of spins or orbitals brings, so the crystal may be unstable against one.", "Its volume ends 5% smaller than in the measured structure from which it began. The calculation leaves out thermal and zero-point expansion.", "The strongest bonds, judged by their lengths, form separate C₂H₆N₅ and H₂O groups and single Cl atoms, and the shortest contact between those is H–O at 1.62 Å. Between atoms other than H it is O–N at 2.67 Å.", "No moments survive from a start with parallel spins.", "The band gap is indirect, from a point near k = (0.27, 0.05, −0.08) to the zone-boundary point k = (0, 0.5, 0.5). The least direct gap lies at a point near k = (0.3, 0.15, −0.01). Here k is in the reciprocal axes of the conventional cell."]}, "run_times": {"relaxation_and_ground_state": ["The learned potential PET-MAD, first guess at the structure, which DFT may not use (34 atoms): 23 s on 4 vCPUs (AMD EPYC).", "r²SCAN+rVV10 single point, 2 runs (34 atoms, 32 k-points, spin-polarised): 10 s each on 16 vCPUs (AMD EPYC).", "r²SCAN+rVV10 relaxation, 5 runs (34 atoms): from 7 s (32 k-points, 2 steps) to 25 s (32 k-points, 19 steps) on 16 vCPUs (AMD EPYC), summing to 73 s.", "r²SCAN+rVV10 single point with band energies, 3 runs (34 atoms, 32 k-points): from 8 s (bands at 30 k-points) to 13 s (bands at 131 k-points) on 16 vCPUs (AMD EPYC), summing to 30 s.", "Together these used 34 vCPU-minutes."]}}